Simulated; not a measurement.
{"series": "Core levels after a step on α-cristobalite SiO₂(101) with 4.9 single silanols per nm²: first GaEt₃ binds at O–H and loses Et as C₂H₆; and in this step HY replaces the grafted group's Et with Y, releasing C₂H₆", "what_changes": "the molecule HY", "about": "These values are gathered from the members' own records, and the series may have further members that aren't given here. A pair of members is compared in the methods that have both. The methods disagree on it if two put it in opposite orders, each by more than any stated margin, and it's otherwise too close to tell if one is within that margin. Signs are counted likewise. A percentage is null where the mean size is within the margin. Agreement between methods doesn't show that they're right.", "quantities": [{"quantity": "Ga 2p3/2 binding energy from the clean face's vacuum level, in eV", "methods_and_checks": ["Plane-wave PAW DFT in VASP 6.6.1, as the difference of total energies with and without a core hole, corrected on a surface for the hole's periodic images. Each functional takes the same structure, which r²SCAN+rVV10 in our DFT code relaxed, mostly from a learned potential's proposal. Each element's binding energies are tied to one measured line, so the functionals' agreement on their size shows little, and it's their changes between members that test them. The runs have a frozen core, and on our test molecules r²SCAN's 2p shifts of Al, Si, P and S were on average 6 to 7% larger than all-electron PySCF's, by up to 0.6 eV, and some metals' were off by as large a share or more. A small shift whose initial- and final-state parts nearly cancel can be off by a larger one. A member with unlike atoms of an element gives the sort that its note names. Unless the quantity names an element, that atom can be of another element from one member to the next, as the one that binds comes first. Outside metals each face has its own zero, its vacuum level, so a change of binding energy between faces includes that of their potentials, and spectra wouldn't show it as it stands. Members can differ in their site and coverage, and their own records have the known errors."], "members": [{"member": "H₂O", "note": "2p3/2 of Ga in C2H6GaO, bonded to O and C, and to 2 O of the surface; its sort is unchecked against measurements", "r²SCAN": 1123.51, "HSE06": 1123.59, "PBEsol": 1123.34}, {"member": "NH₃", "note": "2p3/2 of Ga in C2H7GaN, bonded to N and C, and to 2 O of the surface; its sort is unchecked against measurements", "r²SCAN": 1123.52, "HSE06": 1123.6, "PBEsol": 1123.36}], "agreement": {"margin": 0.1, "all methods": {"on_each_member's_sign": {"agree": 2, "disagree": 0}, "on_each_pair's_order": {"agree": 0, "disagree": 0, "too_close_to_tell": 1}}, "HSE06 against r²SCAN": {"on_each_member's_sign": {"agree": 2, "disagree": 0}, "on_each_pair's_order": {"agree": 0, "disagree": 0, "too_close_to_tell": 1}, "mean_difference": 0.08, "mean_absolute_difference_as_percent_of_the_mean_size": 0.0, "mean_absolute_difference_in_changes_between_members_as_percent_of_their_mean_size": null}, "PBEsol against r²SCAN": {"on_each_member's_sign": {"agree": 2, "disagree": 0}, "on_each_pair's_order": {"agree": 0, "disagree": 0, "too_close_to_tell": 1}, "mean_difference": -0.165, "mean_absolute_difference_as_percent_of_the_mean_size": 0.0, "mean_absolute_difference_in_changes_between_members_as_percent_of_their_mean_size": null}}}, {"quantity": "C 1s binding energy from the clean face's vacuum level, in eV", "methods_and_checks": ["Plane-wave PAW DFT in VASP 6.6.1, as the difference of total energies with and without a core hole, corrected on a surface for the hole's periodic images. Each functional takes the same structure, which r²SCAN+rVV10 in our DFT code relaxed, mostly from a learned potential's proposal. Each element's binding energies are tied to one measured line, so the functionals' agreement on their size shows little, and it's their changes between members that test them. The runs have a frozen core, and on our test molecules r²SCAN's 2p shifts of Al, Si, P and S were on average 6 to 7% larger than all-electron PySCF's, by up to 0.6 eV, and some metals' were off by as large a share or more. A small shift whose initial- and final-state parts nearly cancel can be off by a larger one. A member with unlike atoms of an element gives the sort that its note names. Unless the quantity names an element, that atom can be of another element from one member to the next, as the one that binds comes first. Outside metals each face has its own zero, its vacuum level, so a change of binding energy between faces includes that of their potentials, and spectra wouldn't show it as it stands. Members can differ in their site and coverage, and their own records have the known errors."], "members": [{"member": "H₂O", "note": "1s of C in C2H6GaO, bonded to 2 H, C and Ga; its sort is unchecked against measurements", "r²SCAN": 289.98, "HSE06": 290.02, "PBEsol": 290.08}, {"member": "NH₃", "note": "1s of C in C2H7GaN, bonded to 2 H, C and Ga; its sort is unchecked against measurements", "r²SCAN": 289.95, "HSE06": 289.98, "PBEsol": 290.05}], "agreement": {"margin": 0.1, "all methods": {"on_each_member's_sign": {"agree": 2, "disagree": 0}, "on_each_pair's_order": {"agree": 0, "disagree": 0, "too_close_to_tell": 1}}, "HSE06 against r²SCAN": {"on_each_member's_sign": {"agree": 2, "disagree": 0}, "on_each_pair's_order": {"agree": 0, "disagree": 0, "too_close_to_tell": 1}, "mean_difference": 0.035, "mean_absolute_difference_as_percent_of_the_mean_size": 0.0, "mean_absolute_difference_in_changes_between_members_as_percent_of_their_mean_size": null}, "PBEsol against r²SCAN": {"on_each_member's_sign": {"agree": 2, "disagree": 0}, "on_each_pair's_order": {"agree": 0, "disagree": 0, "too_close_to_tell": 1}, "mean_difference": 0.1, "mean_absolute_difference_as_percent_of_the_mean_size": 0.0, "mean_absolute_difference_in_changes_between_members_as_percent_of_their_mean_size": null}}}, {"quantity": "shift from the substrate's own line, of a surface atom that the species has changed, in eV", "methods_and_checks": ["Plane-wave PAW DFT in VASP 6.6.1, as the difference of total energies with and without a core hole, corrected on a surface for the hole's periodic images. Each functional takes the same structure, which r²SCAN+rVV10 in our DFT code relaxed, mostly from a learned potential's proposal. Each element's binding energies are tied to one measured line, so the functionals' agreement on their size shows little, and it's their changes between members that test them. The runs have a frozen core, and on our test molecules r²SCAN's 2p shifts of Al, Si, P and S were on average 6 to 7% larger than all-electron PySCF's, by up to 0.6 eV, and some metals' were off by as large a share or more. A small shift whose initial- and final-state parts nearly cancel can be off by a larger one. A member with unlike atoms of an element gives the sort that its note names. Unless the quantity names an element, that atom can be of another element from one member to the next, as the one that binds comes first. Outside metals each face has its own zero, its vacuum level, so a change of binding energy between faces includes that of their potentials, and spectra wouldn't show it as it stands. Members can differ in their site and coverage, and their own records have the known errors."], "members": [{"member": "H₂O", "note": "1s of surface O bonded to Si, and to Ga of the species; its sort is unchecked against measurements", "r²SCAN": -1.34, "HSE06": -1.36, "PBEsol": -1.26}, {"member": "NH₃", "note": "1s of surface O bonded to Si, and to Ga of the species; its sort is unchecked against measurements", "r²SCAN": -1.12, "HSE06": -1.13, "PBEsol": -1.04}], "agreement": {"margin": 0.1, "all methods": {"on_each_member's_sign": {"agree": 2, "disagree": 0}, "on_each_pair's_order": {"agree": 1, "disagree": 0}}, "HSE06 against r²SCAN": {"on_each_member's_sign": {"agree": 2, "disagree": 0}, "on_each_pair's_order": {"agree": 1, "disagree": 0}, "mean_difference": -0.015, "mean_absolute_difference_as_percent_of_the_mean_size": 1.2, "mean_absolute_difference_in_changes_between_members_as_percent_of_their_mean_size": 4.5}, "PBEsol against r²SCAN": {"on_each_member's_sign": {"agree": 2, "disagree": 0}, "on_each_pair's_order": {"agree": 1, "disagree": 0}, "mean_difference": 0.08, "mean_absolute_difference_as_percent_of_the_mean_size": 6.5, "mean_absolute_difference_in_changes_between_members_as_percent_of_their_mean_size": 0.0}}}]}